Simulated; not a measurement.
{"formula": "HfPdIn", "space_group": "P-62c", "property": "relaxed structure and formation energy", "method": {"name": "r²SCAN", "program": "dft", "known_error": "On alloys and other crystals with few anions or none in our tests, it missed measured formation enthalpies by 0.05 eV per atom and volumes by 1.5% on average. Its competing phases and elements may have used any of our builds. Put on one zero, their energies agreed within 0.13 meV per atom in nine of ten, but about one magnetic run in fifty ended in another state."}, "notes": ["A learned potential took the relaxation's first steps, and DFT finished it. No distortion of lower symmetry was looked for, except any that an order of spins or orbitals brings, so the crystal may be unstable against one.", "The values with spin–orbit coupling rest on a further run, with no atom moved. All the others leave it out.", "The hull is built from a list of measured and predicted phases of these elements, in the same method. Most of those were relaxed by a learned potential and then loosely by DFT, which in a few left the potential's cell as it was.", "In our tests the cohesive energies of 22 transition metals missed by 0.4 eV per atom on average, and a compound carries its elements' errors in proportion.", "The states at the Fermi level are averaged over about 0.1 eV.", "A label such as Pd1 counts that element's sites, in the structure's order.", "The formation energy is relative to hcp Hf, fcc Pd (ferromagnetic in r²SCAN, unlike the real metal; the moments lower that metal by about 10 meV per Pd atom) and tetragonal In.", "Our list of phases has no other structure of this formula, so none was compared."], "values": {"formation_energy_eV_per_atom": -0.609, "energy_above_hull_meV_per_atom": 0, "cohesive_energy_eV_per_atom": 4.9, "band_gap_eV": 0.0, "states_at_fermi_level_per_eV_per_atom": 0.36, "unenhanced_sommerfeld_coefficient_mJ_per_K2_per_mol_of_atoms": 0.85, "density_g_per_cm3": 11.63, "volume_Å3_per_atom": 19.03, "magnetic_order": "none", "formation_energy_with_spin_orbit_eV_per_atom": -0.61, "band_gap_with_spin_orbit_eV": 0.0, "states_at_fermi_level_with_spin_orbit_per_eV_per_atom": 0.35, "dimensions_of_bonding": 3, "is_polar": false, "nearest_neighbours_Å": {"Pd–In": 2.69, "Hf–Pd": 2.84}, "neighbours": {"Hf": "5 Pd (2 at 2.84, 2 at 2.96 and 1 at 2.99 Å), 6 In (2 at 3.04, 2 at 3.11 and 2 at 3.25 Å) and 4 Hf (2 at 3.56 and 2 at 3.75 Å)", "Pd1": "6 In at 2.69 Å and 3 Hf at 2.99 Å", "Pd2": "3 In at 2.77 Å, 6 Hf (3 at 2.84 and 3 at 2.96 Å) and 1 Pd at 3.04 Å", "In": "4 Pd (2 at 2.69 and 2 at 2.77 Å) and 6 Hf (2 at 3.04, 2 at 3.11 and 2 at 3.25 Å)"}, "shortest_distances_of_other_pairs_Å": {"In–In": 3.49}, "lowest_mixture_of_other_formulas": [{"formula": "Hf2Pd2In", "space_group": "P4_2/mnm", "share_of_atoms": 0.737, "formation_energy_eV_per_atom": -0.685, "structure_is_from": "the Materials Project"}, {"formula": "Hf2In5", "space_group": "P4/mbm", "share_of_atoms": 0.135, "formation_energy_eV_per_atom": -0.251, "structure_is_from": "the Materials Project"}, {"formula": "Pd3In7", "space_group": "Im-3m", "share_of_atoms": 0.128, "formation_energy_eV_per_atom": -0.458, "structure_is_from": "the Materials Project"}], "energy_above_that_mixture_meV_per_atom": -11}, "structure": {"cell": {"a": 7.467, "c": 7.095}, "sites": [["Hf", "6h", 0.0191, 0.4096, 0.25], ["Pd", "2b", 0, 0, 0.25], ["Pd", "4f", "1/3", "2/3", 0.5355], ["In", "6g", 0.73, 0, 0]], "relaxed_in": "r²SCAN", "before_relaxation": {"source": "a guess, made by putting other elements into another crystal's structure, and relaxing or resizing it with learned potentials", "space_group": "P-62c", "cell": {"a": 7.453, "c": 7.108}, "sites": [["Hf", "6h", 0.0187, 0.4098, 0.25], ["Pd", "2b", 0, 0, 0.25], ["Pd", "4f", "1/3", "2/3", 0.538], ["In", "6g", 0.7297, 0, 0]]}}, "notes_on_the_results": {"notes": ["The relaxed crystal is itself among the listed phases, one built by analogy with a form of HfPdGa.", "No lower state came from starting with parallel spins."]}, "run_times": {"relaxation_and_ground_state": ["The learned potential PET-MAD, first guess at the structure, which DFT may not use (18 atoms): 13 s on 4 vCPUs (AMD EPYC).", "r²SCAN single point, 4 runs (18 atoms): from 32 s (5×5×5 k-mesh, light settings) to 73 s (5×5×5 k-mesh, spin-polarised, light settings) on 4 vCPUs (Intel Xeon), summing to 3.8 min.", "r²SCAN single point (18 atoms, 7×7×7 k-mesh): 47 s on 16 vCPUs (Intel Xeon).", "r²SCAN relaxation (18 atoms, 150 k-points, 6 steps): 24 s on 16 vCPUs (Intel Xeon).", "r²SCAN single point with band energies (18 atoms, 162 k-points, bands at 84 k-points): 19 s on 16 vCPUs (AMD EPYC).", "r²SCAN single point with density of states (18 atoms, 4×4×4 k-mesh, 8×8×8 k-mesh for the density of states): 11 s on 16 vCPUs (AMD EPYC).", "r²SCAN+SOC single point with density of states (18 atoms, 4×4×4 k-mesh, 8×8×8 k-mesh for the density of states): 45 s on 16 vCPUs (AMD EPYC).", "Together these used 55 vCPU-minutes."]}}